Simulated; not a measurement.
{"material": "amorphous SiO₂/largely crystalline HfO₂ with an oxide layer of 50% Ga and 50% Ti", "family": "dipole layers between amorphous silica and largely crystalline hafnia", "design": {"dopant": "Ga", "codopant": "Ti", "share": 50}, "added_cations_1e14_per_cm2": {"Ga": 3.63, "Ti": 3.63}, "method": "Learned potentials made this structure. NEP89 quenched the two films, and PET-MAD relaxed them, and then, with every mass set to 25 u, melted the middle of the stack at 5000 K, held it at 3200 K for 4.5 ps, cooled it to 1400 K in 9 ps and then to 100 K, and relaxed it. r²SCAN at 500 eV (PAW, Γ point, dipole correction) then relaxed it for up to 12 steps, towards 0.12 eV/Å. Atoms tagged 0 stayed where the potentials put them, and those tagged 2 moved as one body. The undoped stacks' and crystalline oxides' values were calculated beforehand in the DFT code, with the same PAW files. A threshold shift is the vacuum step of a blank, which is the same stack with a layer of HfO₂, less this stack's.", "check_against_measurements": "This method missed its check: for six elements, differences between mean shifts were 0.32 V off, where 0.25 was allowed and predicting no change gives 0.44. That supports a large change's direction, and not its size. The other quantities are unchecked. No measured shift was compared for Ga. Measured with Ti alone, in other stacks: about +0.25 V for 1 nm of its oxide (Maeng et al., Applied Physics Letters 96, 082905, 2010).", "limits": "There is no silicon channel, gate metal or fixed charge, and the layer was put at the interface by hand. The potentials have no explicit long-range electrostatics. PET-MAD's energies favour large dipoles more than r²SCAN's do, so it probably exaggerates differences between layers. The slab's free faces can set its gap. The melt's height is fixed by an assumed volume for each oxide, which the added thickness mostly repeats.", "note": "This is one small glass. Its step scatters from glass to glass by 0.6 to 1.2 V, depending on the layer, so only the mean of many is a prediction. A state's shares are as the DFT code divides it among the atoms, and another division would give other shares.", "zero_of_the_shifts": "The blank only adds HfO₂ to HfO₂, which should shift nothing, yet its vacuum step lies 0.26 ± 0.05 V from that of the stack with no layer, for an unknown cause. So the zero of these shifts is unsure by about that much, and those from the blank were mostly more negative than the measured ones.", "threshold_shift_of_all_cells_V": {"mean": 0.102, "standard_error": 0.063, "cells": 127, "mean_from_the_stack_with_no_layer": 0.364}, "r2SCAN": {"vacuum_step_hafnia_less_silica_eV": -2.6, "slab_gap_eV": 3.062, "highest_filled_state_shares": {"O": 0.96, "Si": 0.03, "Hf": 0.0, "Ga": 0.01, "Ti": 0.0}, "lowest_empty_state_shares": {"O": 0.21, "Si": 0.0, "Hf": 0.06, "Ga": 0.02, "Ti": 0.71}, "threshold_shift_V": 0.992, "largest_force_left_eV_per_angstrom": 0.073, "dopants": {"Ga": {"effective_coordination_number": 4.31, "oxygen_bond_angstrom": 1.87, "share_of_its_oxygens_on_Si": 0.27, "share_of_its_oxygens_on_Hf": 0.53}, "Ti": {"effective_coordination_number": 4.19, "oxygen_bond_angstrom": 1.869, "share_of_its_oxygens_on_Si": 0.19, "share_of_its_oxygens_on_Hf": 0.75}}, "Si_O_Si_bridges": 43, "oxygens_on_one_Si": 10, "O_O_bonds": 0}, "structure_from_the_learned_potentials": {"cell_angstrom": [10.5, 10.5, 29.0], "elements": "O O O Si O Si O Si O O O Si Si O Si O Si O O Si O O O Si Si O O O Si Si O Si O Si O Si O Si O Si O O Si O Si O O O O Si O O O O O O O O O O Si O Si O Si O O O O O Si O Hf Hf O Hf O O O O O O Hf O Hf Hf O Hf O Hf O O O O O Hf Hf Hf O O Hf O Hf O O O O Hf Hf O O O Hf O O O Hf O O Hf O O O Hf O O O O O O Hf O Hf O O O Hf O O Hf O O Hf O O Ga O O O O Ti O Ga Ti Ti O O Ga O O Ga O O O O Ti", "tags": "1110100110100011111010010000001110010101011001001011010100111100100011102221121221221211112211121112121211212121221211222122212121112122121212211111111111111111111111", "positions_angstrom": [[2.592, 6.051, 10.171], [4.758, 3.477, 13.984], [4.552, 0.288, 9.986], [3.048, 6.274, 8.658], [6.302, 8.162, 10.328], [3.704, 4.766, 6.192], [3.866, 1.414, 7.703], [5.736, 2.784, 12.925], [8.503, 9.175, 11.342], [5.513, 8.206, 5.578], [7.941, 9.97, 17.086], [8.765, 9.824, 6.51], [5.03, 0.634, 8.52], [2.208, 0.648, 5.754], [2.244, 9.45, 11.888], [1.147, 0.904, 15.631], [5.643, 7.147, 9.251], [9.228, 0.899, 12.475], [8.314, 1.32, 10.084], [8.962, 6.721, 6.702], [5.794, 5.71, 10.02], [8.94, 5.704, 7.981], [10.147, 10.12, 5.666], [2.183, 5.076, 11.377], [7.987, 1.631, 8.497], [7.657, 6.452, 5.731], [0.04, 3.918, 9.139], [5.44, 9.821, 7.628], [5.764, 9.775, 6.021], [8.961, 4.293, 8.778], [3.818, 9.662, 12.217], [4.856, 0.218, 11.57], [1.396, 1.563, 9.162], [3.611, 1.467, 6.102], [2.461, 5.691, 5.59], [6.992, 8.721, 11.711], [8.666, 0.412, 7.7], [9.727, 2.498, 12.571], [1.766, 6.825, 7.836], [1.144, 10.448, 9.277], [6.324, 6.992, 7.775], [7.995, 4.23, 10.026], [4.051, 4.922, 13.978], [6.371, 1.542, 8.57], [6.106, 6.777, 6.17], [1.489, 0.139, 12.718], [8.414, 3.063, 7.848], [5.112, 5.533, 5.766], [2.143, 9.638, 10.268], [1.471, 6.856, 6.227], [6.324, 10.185, 11.893], [10.272, 10.241, 10.066], [4.819, 0.511, 5.426], [2.292, 3.619, 10.617], [8.879, 8.308, 7.107], [6.188, 3.911, 11.865], [3.632, 4.993, 7.813], [3.628, 3.132, 5.78], [1.669, 8.055, 12.464], [0.141, 2.474, 11.273], [9.038, 0.165, 10.978], [4.812, 1.701, 12.165], [1.202, 9.896, 6.172], [1.726, 8.403, 5.693], [6.928, 5.012, 10.958], [1.096, 9.805, 7.777], [4.09, 7.516, 8.856], [7.354, 10.024, 5.694], [7.869, 6.094, 11.716], [0.682, 5.359, 11.867], [0.993, 2.9, 9.993], [10.402, 6.494, 5.96], [3.996, 9.5, 23.14], [9.252, 9.495, 23.152], [5.142, 0.747, 23.574], [2.175, 7.843, 17.137], [1.351, 6.005, 17.922], [0.216, 2.495, 21.756], [3.814, 1.062, 19.467], [5.468, 5.999, 21.755], [5.138, 4.25, 23.569], [9.097, 0.515, 19.384], [3.992, 5.996, 23.14], [7.998, 2.495, 21.569], [4.445, 9.694, 19.782], [1.334, 0.747, 22.038], [9.336, 4.279, 19.835], [6.905, 6.918, 14.792], [3.53, 8.294, 18.788], [0.086, 5.812, 19.427], [0.219, 9.497, 21.757], [7.994, 5.999, 21.568], [9.328, 5.825, 17.734], [1.228, 0.728, 19.911], [6.485, 5.536, 18.17], [1.328, 7.746, 22.034], [2.272, 2.429, 19.375], [8.622, 2.525, 19.514], [5.375, 10.213, 17.933], [2.702, 0.752, 23.513], [10.432, 2.499, 16.114], [10.396, 7.741, 23.567], [5.24, 6.996, 18.084], [5.138, 7.747, 23.571], [3.786, 3.303, 18.17], [6.387, 0.638, 19.949], [7.956, 0.747, 23.531], [7.523, 9.659, 18.98], [3.993, 2.496, 23.142], [6.805, 3.176, 19.145], [2.741, 5.994, 21.551], [8.888, 2.947, 17.45], [1.33, 4.245, 22.035], [2.747, 9.508, 21.552], [1.44, 4.242, 19.932], [5.474, 9.5, 21.76], [5.393, 1.976, 18.391], [7.844, 5.222, 15.696], [2.699, 4.248, 23.508], [9.25, 2.493, 23.152], [0.213, 5.994, 21.752], [8.962, 8.355, 19.256], [7.953, 7.748, 23.525], [6.584, 4.248, 22.051], [10.395, 4.244, 23.57], [1.327, 2.74, 17.613], [2.746, 2.495, 21.551], [0.398, 4.434, 15.923], [2.699, 7.749, 23.503], [8.798, 3.757, 12.708], [0.074, 9.494, 19.445], [0.948, 7.717, 19.951], [9.248, 5.993, 23.151], [5.957, 7.818, 16.418], [7.952, 4.246, 23.525], [8.002, 9.505, 21.57], [2.385, 4.542, 16.961], [10.4, 0.744, 23.572], [3.663, 6.211, 17.236], [6.588, 0.748, 22.055], [5.226, 6.006, 14.319], [5.472, 2.497, 21.761], [6.583, 7.748, 22.052], [3.319, 8.976, 16.081], [9.084, 0.847, 15.415], [0.581, 7.692, 13.831], [6.071, 8.215, 19.664], [3.266, 5.213, 12.584], [6.037, 10.289, 14.972], [2.968, 4.728, 15.154], [9.435, 9.338, 16.207], [0.087, 2.423, 13.958], [9.452, 5.427, 12.387], [7.144, 1.131, 15.314], [0.382, 0.487, 14.089], [6.248, 2.035, 16.63], [8.715, 7.73, 15.911], [9.931, 6.064, 15.817], [6.929, 2.118, 13.813], [0.464, 9.164, 17.465], [5.021, 9.505, 16.21], [1.059, 7.151, 15.567], [6.894, 8.003, 13.165], [10.226, 9.26, 14.43], [9.667, 6.458, 13.909], [7.928, 4.698, 17.435]]}, "structure_after_r2SCAN": {"cell_angstrom": [10.5, 10.5, 29.0], "elements": "O O O Si O Si O Si O O O Si Si O Si O Si O O Si O O O Si Si O O O Si Si O Si O Si O Si O Si O Si O O Si O Si O O O O Si O O O O O O O O O O Si O Si O Si O O O O O Si O Hf Hf O Hf O O O O O O Hf O Hf Hf O Hf O Hf O O O O O Hf Hf Hf O O Hf O Hf O O O O Hf Hf O O O Hf O O O Hf O O Hf O O O Hf O O O O O O Hf O Hf O O O Hf O O Hf O O Hf O O Ga O O O O Ti O Ga Ti Ti O O Ga O O Ga O O O O Ti", "tags": "1110100110100011111010010000001110010101011001001011010100111100100011102221121221221211112211121112121211212121221211222122212121112122121212211111111111111111111111", "positions_angstrom": [[2.55, 6.063, 10.155], [4.574, 3.589, 13.915], [4.506, 0.299, 9.975], [3.048, 6.274, 8.658], [6.25, 8.194, 10.285], [3.704, 4.766, 6.192], [3.866, 1.414, 7.703], [5.538, 2.837, 12.887], [8.425, 9.164, 11.377], [5.513, 8.206, 5.578], [7.364, 10.165, 16.899], [8.765, 9.824, 6.51], [5.03, 0.634, 8.52], [2.208, 0.648, 5.754], [2.201, 9.485, 11.924], [0.756, 1.028, 15.697], [5.626, 7.148, 9.226], [9.164, 0.9, 12.456], [8.308, 1.322, 10.085], [8.962, 6.721, 6.702], [5.717, 5.694, 9.958], [8.94, 5.704, 7.981], [10.147, 10.12, 5.666], [2.02, 5.109, 11.321], [7.987, 1.631, 8.497], [7.657, 6.452, 5.731], [0.04, 3.918, 9.139], [5.44, 9.821, 7.628], [5.764, 9.775, 6.021], [8.961, 4.293, 8.778], [3.785, 9.643, 12.223], [4.778, 0.241, 11.562], [1.341, 1.542, 9.182], [3.611, 1.467, 6.102], [2.461, 5.691, 5.59], [6.882, 8.761, 11.673], [8.666, 0.412, 7.7], [9.585, 2.525, 12.502], [1.766, 6.825, 7.836], [1.098, 10.428, 9.281], [6.324, 6.992, 7.775], [7.974, 4.254, 10.019], [3.737, 4.954, 13.981], [6.371, 1.542, 8.57], [6.106, 6.777, 6.17], [1.495, 0.194, 12.787], [8.414, 3.063, 7.848], [5.112, 5.533, 5.766], [2.096, 9.669, 10.309], [1.471, 6.856, 6.227], [6.276, 10.261, 11.846], [10.221, 10.185, 10.068], [4.819, 0.511, 5.426], [2.225, 3.624, 10.642], [8.879, 8.308, 7.107], [6.057, 3.877, 11.776], [3.632, 4.993, 7.813], [3.628, 3.132, 5.78], [1.569, 8.113, 12.495], [0.073, 2.477, 11.268], [8.986, 0.135, 10.967], [4.628, 1.71, 12.176], [1.202, 9.896, 6.172], [1.726, 8.403, 5.693], [6.825, 4.989, 10.903], [1.096, 9.805, 7.777], [4.09, 7.516, 8.856], [7.354, 10.024, 5.694], [7.681, 6.11, 11.687], [0.488, 5.4, 11.689], [0.952, 2.885, 9.998], [10.402, 6.494, 5.96], [3.207, 9.718, 23.005], [8.464, 9.713, 23.017], [4.354, 0.965, 23.439], [1.637, 8.015, 17.069], [0.903, 6.179, 17.937], [-0.573, 2.713, 21.62], [3.071, 1.198, 19.275], [4.679, 6.216, 21.62], [4.35, 4.467, 23.434], [8.34, 0.747, 19.25], [3.203, 6.214, 23.004], [7.21, 2.713, 21.434], [3.779, 9.872, 19.632], [0.545, 0.965, 21.902], [8.439, 4.666, 19.422], [6.444, 7.09, 14.776], [2.926, 8.404, 18.694], [-0.525, 6.061, 19.261], [-0.57, 9.714, 21.622], [7.205, 6.216, 21.433], [8.914, 6.215, 17.508], [0.462, 0.97, 19.784], [6.012, 5.695, 17.989], [0.54, 7.963, 21.898], [1.595, 2.621, 19.257], [7.935, 2.769, 19.368], [4.723, 10.36, 17.787], [1.914, 0.969, 23.378], [9.934, 2.604, 15.984], [9.607, 7.959, 23.432], [4.686, 7.106, 17.98], [4.349, 7.965, 23.435], [3.146, 3.531, 18.129], [5.601, 0.775, 19.823], [7.168, 0.965, 23.395], [6.818, 9.877, 18.782], [3.204, 2.714, 23.007], [6.095, 3.261, 19.067], [1.952, 6.211, 21.415], [8.299, 3.13, 17.297], [0.541, 4.463, 21.9], [1.958, 9.725, 21.417], [0.592, 4.379, 19.832], [4.685, 9.718, 21.625], [4.696, 2.132, 18.241], [7.508, 5.456, 15.566], [1.91, 4.466, 23.373], [8.462, 2.71, 23.017], [-0.575, 6.212, 21.617], [8.251, 8.592, 19.116], [7.164, 7.965, 23.39], [5.795, 4.465, 21.916], [9.606, 4.462, 23.434], [0.728, 2.923, 17.512], [1.957, 2.712, 21.416], [-0.098, 4.569, 15.813], [1.91, 7.967, 23.367], [8.653, 3.782, 12.641], [-0.649, 9.719, 19.297], [0.233, 7.96, 19.83], [8.459, 6.211, 23.016], [5.449, 8.011, 16.398], [7.164, 4.464, 23.39], [7.214, 9.722, 21.434], [1.83, 4.722, 16.828], [9.611, 0.962, 23.437], [3.138, 6.39, 17.049], [5.799, 0.966, 21.919], [4.79, 6.122, 14.39], [4.684, 2.715, 21.626], [5.794, 7.966, 21.917], [2.752, 9.122, 15.943], [8.683, 0.952, 15.354], [0.364, 7.807, 13.765], [5.421, 8.394, 19.562], [2.997, 5.287, 12.594], [5.537, 10.393, 14.844], [2.626, 4.621, 15.102], [8.963, 9.558, 16.028], [-0.104, 2.486, 13.922], [9.287, 5.466, 12.281], [6.676, 1.17, 15.344], [0.272, 0.57, 14.05], [5.658, 2.106, 16.549], [8.233, 7.981, 15.658], [9.464, 6.202, 15.588], [6.694, 2.173, 13.829], [-0.126, 9.319, 17.367], [4.453, 9.641, 16.051], [0.669, 7.182, 15.516], [6.614, 8.04, 13.098], [10.025, 9.389, 14.384], [9.48, 6.583, 13.729], [7.563, 4.972, 17.375]]}, "run_times": ["melt and quench of 2 cells with the learned potential PET-MAD, 64 runs (166 atoms): 3,446 to 5,649 s each on 4 vCPUs (AMD EPYC).", "r²SCAN relaxation, 128 runs (166 atoms): 92 to 744 s each on 16 vCPUs (AMD EPYC, Intel Xeon).", "HSE06 single point, 4 runs (166 atoms): 446 to 1,304 s each on 16 vCPUs (AMD EPYC, Intel Xeon)."]}